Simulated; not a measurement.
{"formula": "PdSbO4", "space_group": "I4_1md", "property": "magnetic ground state among collinear orders", "method": {"name": "r²SCAN", "program": "dft", "known_error": "On oxides and halides that come out as metals without a U in our tests, it told rightly whether a magnet has a net moment or is an antiferromagnet in 25 of 44, and gave moments to 32 of 38 that have no magnetic order. Its competing phases and elements may have used one too. Put on one zero, their energies agreed within 0.13 meV per atom in nine of ten, but about one magnetic run in fifty ended in another state."}, "notes": ["The moments are spins alone, and a site's is that within a sphere whose radius is about 0.4 of its atom's shortest bond.", "A label such as O1 counts that element's sites, in the structure's order.", "The values with spin–orbit coupling rest on a further run, with no atom moved and the spins started along c. All the others leave it out.", "The polarisation is averaged over about 0.1 eV.", "Without a U, r²SCAN can turn an insulating oxide or halide with moments into a metal.", "r²SCAN can give a metal moments that are too large, or that the real one lacks, and can choose the wrong order."], "caution": "Some of these results are doubtful; see the notes after them.", "structure": {"cell": {"a": 6.613, "c": 6.346}, "sites": [["Pd", "4a", 0, 0, 0], ["Sb", "4a", 0, 0, 0.4894], ["O", "8b", 0, 0.1931, 0.2518], ["O", "8b", 0, 0.1935, 0.7305]], "relaxed_in": "r²SCAN", "starting_structure": "a calculated one from the Open Quantum Materials Database"}, "values": {"magnetic_order": "ferromagnetic", "kind_of_order_is_decided_in_this_method": true, "net_moment_μB_per_formula_unit": 1.0, "magnetisation_T": 0.17, "site_moments_μB": {"Pd": 0.66, "O1": 0.06, "O2": 0.05}, "spin_polarisation_at_fermi_level_percent": 99, "whole_band_gap_of_the_insulating_spin_eV": 1.11, "with_spin_orbit": {"sizes_of_spin_moments_μB": {"Pd": 0.65}, "net_spin_moment_μB_per_formula_unit": 0.99}, "without_it_on_the_same_k_points": {"sizes_of_spin_moments_μB": {"Pd": 0.66}, "net_spin_moment_μB_per_formula_unit": 1.0}, "list_of_orders": [{"order": "parallel spins", "energy_meV_per_magnetic_atom": 0}, {"order": "spins opposed in 1/4 of the Pd–Pd pairs at 3.67 Å and half at 5.65 Å", "energy_meV_per_magnetic_atom": 21}, {"order": "spins opposed in half of the Pd–Pd pairs at 3.67 Å and half at 5.65 Å (0.5 μB on Pd)", "energy_meV_per_magnetic_atom": 37}, {"order": "spins opposed in half of the Pd–Pd pairs at 3.67 Å and all at 5.65 Å (0.2 to 0.7 μB on Pd)", "energy_meV_per_magnetic_atom": 37}, {"order": "spins opposed in all of the Pd–Pd pairs at 3.67 Å and none at 5.65 Å (0.2 μB on Pd)", "energy_meV_per_magnetic_atom": 73}]}, "ground_state": {"method": "r²SCAN", "program": "dft", "energy_above_hull_meV_per_atom": 0}, "notes_on_the_results": {"notes": ["By their coarse meshes of k-points, the list's energies can be several meV off.", "This is the lowest state found from eight collinear starts. The list's distances and energies, per Pd, are from rougher runs with fewer k-points, on the structure relaxed from parallel spins. With the two compared states relaxed and with the full k-points, the best other state lies 13.2 meV per Pd higher. The list leaves out further states, from +58 up.", "It is a half-metal, with its gap in the minority spin."]}}